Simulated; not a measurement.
{"formula": "CsAlP2S7", "space_group": "C2", "property": "orbital make-up of the electronic states", "method": {"name": "r²SCAN+rVV10, with Löwdin's projections of the states", "program": "our DFT code", "known_error": "In our tests on 61 crystals, our DFT code and VASP agreed within 0.05 eV on a centre and 1 point on a share nine times in ten, but another choice of orbitals often changes a share by 10 to 60% of itself, and typically moves a centre by 0.1 eV, or by 0.3 for an early metal's d and 0.7 for a metal's p."}, "notes": ["Our DFT code projects the states on free atoms' orbitals, made orthogonal by Löwdin's method, and our own script averages over energy, so counts and shares are approximate.", "A shell's centre is the mean energy of the middle 80% of its filled states, over all its element's atoms, and its marks are the means around their 10% and 90% points. Its count includes its share of the bonds, so a formally empty shell has one too.", "Energies are from the valence-band top, and states are counted down to −17 eV. A shell may have gaps between its marks, so its centre is a mean and needn't be a level. Weight in a distant band can pull a mark far out, and the centre too.", "The shares of the highest filled and the lowest empty state are means over any states that are degenerate with them. Those within 0.3 eV can differ, since a flatter band nearby can outweigh that state.", "The rest of the states lies in shells that aren't named, such as most elements' outer s, or in no orbital, as between the atoms. At the lowest empty state it is so large that the named shells are a poor description. Most metals' empty p shells aren't projected on, so their neighbours' counts and shares take in part of that weight.", "The empty d shell of Cs isn't projected on, so the other atoms' shares take in part of that weight.", "These states are calculated without spin–orbit coupling, which would split Cs 5p.", "The remaining notes are on the crystal's structure and ground state.", "The gap in r²SCAN+rVV10 is typically 20 to 30% too narrow, by our tests."], "values": {"filled_shells": {"Cs 5p": {"electrons_per_atom": 6.0, "centre_eV": -7.15, "lower_mark_eV": -7.3, "upper_mark_eV": -6.7}, "Al 3p": {"electrons_per_atom": 1.7, "centre_eV": null, "lower_mark_eV": null, "upper_mark_eV": -1.9}, "P 3p": {"electrons_per_atom": 2.8, "centre_eV": null, "lower_mark_eV": null, "upper_mark_eV": -3.5}, "S 3p": {"electrons_per_atom": 4.6, "centre_eV": -2.26, "lower_mark_eV": -6.1, "upper_mark_eV": -0.4}}, "shares_within_0.3_eV_of_the_valence_band_top_percent": {"S 3p": 97, "P 3p": 1, "the rest": 3}, "shares_within_0.3_eV_of_the_conduction_band_bottom_percent": {"S 3p": 45, "P 3p": 15, "Al 3p": 1, "the rest": 38}, "shares_of_the_highest_filled_state_percent": {"S 3p": 97, "the rest": 3}, "shares_of_the_lowest_empty_state_percent": {"S 3p": 45, "P 3p": 14, "Al 3p": 1, "the rest": 40}}, "structure": {"cell": {"a": 8.589, "b": 9.543, "c": 6.723, "beta": 97.31}, "sites": [["Cs", "2a", 0, 0, 0], ["Al", "2b", 0, 0.5884, 0.5], ["P", "4c", 0.2006, 0.239, 0.5737], ["S", "2b", 0, 0.1062, 0.5], ["S", "4c", 0.1389, 0.4125, 0.7166], ["S", "4c", 0.1596, 0.6158, 0.233], ["S", "4c", 0.1842, 0.7603, 0.6681]], "relaxed_in": "r²SCAN+rVV10", "starting_structure": "a calculated one from the Open Quantum Materials Database"}, "ground_state": {"method": "r²SCAN+rVV10", "program": "our DFT code", "energy_above_hull_meV_per_atom": 0, "magnetic_order": "none"}, "notes_on_the_results": {"notes": ["Part of Al 3p lies far down, among the s bands, which pull its lower mark down to −14.2 eV, and can pull its centre too, which comes out at −6.64 eV, so neither is given as a value.", "Part of P 3p lies far down, among the s bands, which pull its lower mark down to −13.0 eV, and can pull its centre too, which comes out at −7.43 eV, so neither is given as a value.", "The highest energy at which Cs 5p holds most of the states is −6.90 eV, and the next band begins 1.00 eV above that."]}, "run_times": {"this_property": ["Our DFT code, r²SCAN+rVV10 single point with density of states (11 atoms, 4×4×4 k-mesh, 9×9×9 k-mesh for the density of states): 25 s on 16 vCPUs (AMD EPYC)."]}}